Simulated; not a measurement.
{"formula": "CaZn2Si2O7·H2O", "space_group": "Aea2", "property": "refractive index and optical absorption", "method": {"name": "r²SCAN by independent particles, moved to HSE06's gap, without excitons, local fields, phonons or spin–orbit coupling", "program": "dft", "known_error": "In our tests on 54 crystals with direct gaps over 1.2 eV, it missed the refractive index measured below the gap by 3% on average, while Abbe numbers were about a quarter too high, and absorption near the edge was often only half the measured."}, "notes": ["The remaining notes are on the crystal's structure and ground state.", "The gap in r²SCAN is typically 20 to 30% too narrow, by our tests."], "structure": {"cell": {"a": 12.492, "b": 6.292, "c": 8.537}, "sites": [["Ca", "4a", 0, 0, 0], ["Zn", "8b", 0.2472, 0.2421, 0.3824], ["H", "8b", 0.0469, 0.421, 0.8392], ["Si", "8b", 0.1183, 0.0038, 0.6227], ["O", "4a", 0, 0, 0.2684], ["O", "4a", 0, 0, 0.7133], ["O", "8b", 0.122, 0.3014, 0.0042], ["O", "8b", 0.128, 0.2243, 0.5272], ["O", "8b", 0.2069, 0.4936, 0.2628]], "relaxed_in": "r²SCAN", "starting_structure": "a measured one from the Crystallography Open Database"}, "values": {"refractive_index_at_long_wavelengths": 1.65, "electronic_permittivity": 2.71, "refractive_index_at_589_nm": 1.66, "birefringence_at_long_wavelengths": 0.007, "birefringence_at_589_nm": 0.007, "abbe_number": 63, "onset_of_direct_absorption_at_1_per_μm_eV": 6.06, "onset_above_band_gap_eV": 0.52, "onset_of_direct_absorption_at_10_per_μm_eV": 6.78, "direct_absorption_at_589_nm_per_μm": 0, "efficiency_of_an_ideal_solar_cell_0.5_μm_thick_by_direct_absorption_percent": 0.0}, "measured": ["Measured on CaZn2Si2O7(H2O) (junitoite): refractive index 1.664 (at 589 nm)."], "ground_state": {"method": "r²SCAN", "program": "dft", "energy_above_hull_meV_per_atom": 2, "magnetic_order": "none"}, "notes_on_the_results": {"notes": ["Every transition is moved up by 1.26 eV, which makes the least direct gap 5.54 eV, as in HSE06. That is also its band gap.", "The transition across r²SCAN's least direct gap, at Γ, is weak: its Kane energy 2|p|²/m is 0.04 eV, as a mean over polarisations (0.13 along a, 0.00 along b and 0.00 along c). The first transition at that point whose mean Kane energy is 1 eV or more lies 0.53 eV higher.", "Direct absorption that is under 1 per μm, but can still matter in a thick piece, begins at the least direct gap of 5.54 eV.", "The polarisations' onsets lie close together: their spread, from where one reaches 1 per μm to where all do, is 0.08 eV.", "Up to 13 eV, the mean ε₂, smoothed, has a peak of 2.9 at 11.4 eV.", "The onsets share the error of HSE06's gap. In our tests on crystals other than halides to which it gave 4 to 6 eV, HSE06 missed 14 measured band gaps by 0.4 eV on average, nearly always too narrow, and 28 edges of absorption by as much, either way."]}, "run_times": {"this_property": ["HSE06 single point with band energies (30 atoms, 18 k-points, bands at 4 k-points): 45 s on 16 vCPUs (AMD EPYC).", "r²SCAN single point with independent-particle optics, 2 runs (30 atoms, 64 k-points): 51 s (1 k-point for the optics, 58 empty bands) and 10 min (88 empty bands) on 4 vCPUs (AMD EPYC).", "Together these used 57 vCPU-minutes."]}}